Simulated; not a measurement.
{"material": "amorphous SiO₂/largely crystalline HfO₂ with an oxide layer of 75% Tb and 25% Ti", "family": "dipole layers between amorphous silica and largely crystalline hafnia", "design": {"dopant": "Ti", "codopant": "Tb", "share": 75}, "added_cations_1e14_per_cm2": {"Tb": 5.44, "Ti": 1.81}, "method": "Learned potentials made this structure. NEP89 quenched the two films, and PET-MAD relaxed them, and then, with every mass set to 25 u, melted the middle of the stack at 5000 K, held it at 3200 K for 4.5 ps, cooled it to 1400 K in 9 ps and then to 100 K, and relaxed it. r²SCAN in our DFT code at 500 eV (PAW, Γ point, dipole correction) then relaxed it for up to 12 steps, towards 0.12 eV/Å. Atoms tagged 0 stayed where the potentials put them, and those tagged 2 moved as one body. The undoped stacks' and crystalline oxides' values were calculated beforehand in our DFT code, with the same PAW files. A threshold shift is the vacuum step of a blank, which is the same stack with a layer of HfO₂, less this stack's. The learned potential is poor for open 4f shells, so it melted Y in place of Tb, and only the DFT relaxation tells the two apart. There Tb is trivalent, with its 4f electrons held in the core, so their levels are left out of the gap.", "check_against_measurements": "This method missed its check: for six elements, differences between mean shifts were 0.32 V off, where 0.25 was allowed and predicting no change gives 0.44. That supports a large change's direction, and not its size. The other quantities are unchecked. No measured shift was compared for Tb. Measured with Ti alone, in other stacks: about +0.25 V for 1 nm of its oxide (Maeng et al., Applied Physics Letters 96, 082905, 2010).", "limits": "There is no silicon channel, gate metal or fixed charge, and the layer was put at the interface by hand. The potentials have no explicit long-range electrostatics. PET-MAD's energies favour large dipoles more than r²SCAN's do, so it probably exaggerates differences between layers. The slab's free faces can set its gap. The melt's height is fixed by an assumed volume for each oxide, which the added thickness mostly repeats.", "note": "This is one small glass. Its step scatters from glass to glass by 0.6 to 1.2 V, depending on the layer, so only the mean of many is a prediction. A state's shares are as our DFT code divides it among the atoms, and another division would give other shares.", "caution": "Some of these results are doubtful; see the notes after them.", "zero_of_the_shifts": "The blank only adds HfO₂ to HfO₂, which should shift nothing, yet its vacuum step lies 0.26 ± 0.05 V from that of the stack with no layer, for an unknown cause. So the zero of these shifts is unsure by about that much, and those from the blank were mostly more negative than the measured ones. This layer's mean shift is negative from the blank and positive from the stack with no layer, so the calculation doesn't show which way it moves a threshold.", "threshold_shift_of_all_cells_V": {"mean": -0.257, "standard_error": 0.068, "cells": 128, "mean_from_the_stack_with_no_layer": 0.008}, "r2SCAN": {"vacuum_step_hafnia_less_silica_eV": -1.985, "slab_gap_eV": 3.447, "highest_filled_state_shares": {"O": 0.93, "Si": 0.01, "Hf": 0.06, "Tb": 0.01, "Ti": 0.0}, "lowest_empty_state_shares": {"O": 0.24, "Si": 0.0, "Hf": 0.08, "Tb": 0.0, "Ti": 0.68}, "threshold_shift_V": 0.061, "largest_force_left_eV_per_angstrom": 0.056, "dopants": {"Tb": {"effective_coordination_number": 5.5, "oxygen_bond_angstrom": 2.287, "share_of_its_oxygens_on_Si": 0.38, "share_of_its_oxygens_on_Hf": 0.65}, "Ti": {"effective_coordination_number": 4.18, "oxygen_bond_angstrom": 1.839, "share_of_its_oxygens_on_Si": 0.33, "share_of_its_oxygens_on_Hf": 0.67}}, "Si_O_Si_bridges": 42, "oxygens_on_one_Si": 12, "O_O_bonds": 0}, "structure_from_the_learned_potentials": {"cell_angstrom": [10.5, 10.5, 29.0], "elements": "O O O O O Si O Si O O O O Si O Si O Si O Si O O O O Si O Si Si Si O Si O O O Si O Si Si O Si Si O O Si O O Si O Si O O O O O O O Si Si O O O O Si O O O O O O Si O O Si O O O O Hf O Hf Hf Hf Hf O O O O O O O Hf O O O O O O Hf O Hf Hf O O O O O O Hf O O O O Hf O Hf O O O Hf O Hf O O O O Hf O O O O O Hf Hf Hf O O Hf Hf O O Hf O Hf Hf Hf O Tb O O O O O O Tb O Ti O O Tb Tb Tb O Ti O O Tb", "tags": "111010001010100110011111111010010001111111010010001100111010000001000010112111222221212221211121221211112122112121212222221122122212111112112112111111111111111111111", "positions_angstrom": [[3.854, 2.189, 9.879], [2.804, 7.869, 9.978], [5.422, 8.093, 10.071], [7.817, 4.798, 7.93], [1.091, 1.208, 12.068], [1.522, 1.25, 6.179], [5.402, 3.393, 7.673], [4.64, 0.647, 6.31], [8.373, 6.334, 17.106], [2.52, 8.545, 5.359], [4.017, 4.659, 9.711], [1.077, 5.396, 6.66], [4.269, 0.72, 9.34], [9.558, 6.74, 7.891], [8.636, 4.002, 6.773], [9.301, 0.971, 8.862], [4.109, 7.823, 10.965], [3.071, 0.876, 6.065], [10.462, 2.067, 8.532], [6.185, 4.629, 16.722], [4.178, 8.937, 12.192], [7.509, 6.97, 9.223], [2.301, 3.542, 11.518], [0.905, 2.73, 11.516], [8.042, 1.351, 11.172], [1.705, 8.615, 14.246], [4.871, 10.453, 12.129], [1.106, 8.886, 6.076], [7.567, 8.063, 11.633], [4.436, 5.568, 5.678], [0.708, 10.421, 5.616], [9.878, 9.996, 10.997], [4.964, 9.688, 5.676], [10.241, 6.297, 6.471], [1.336, 2.779, 5.573], [7.447, 7.12, 12.915], [5.007, 5.361, 12.634], [2.383, 7.192, 13.99], [3.742, 3.497, 10.825], [8.693, 0.222, 10.137], [4.173, 6.419, 11.739], [9.063, 5.147, 10.253], [2.011, 4.146, 6.206], [1.026, 9.271, 12.941], [1.316, 8.785, 7.703], [4.153, 4.334, 8.157], [6.288, 10.353, 12.95], [5.995, 3.208, 6.148], [0.04, 7.7, 5.693], [4.352, 5.691, 7.298], [0.432, 2.69, 9.947], [0.672, 8.694, 15.518], [7.597, 3.036, 6.043], [9.241, 5.176, 5.804], [2.958, 10.28, 9.185], [0.102, 10.458, 12.378], [7.037, 8.193, 10.102], [9.753, 3.099, 7.514], [7.626, 9.626, 9.62], [5.626, 4.54, 5.284], [3.855, 8.33, 7.598], [4.02, 8.399, 5.968], [4.667, 7.1, 5.232], [5.421, 1.825, 5.544], [1.115, 1.322, 7.724], [5.206, 0.214, 10.558], [2.792, 3.655, 7.559], [5.012, 0.698, 7.894], [2.661, 8.774, 8.62], [3.067, 4.83, 5.164], [4.807, 3.866, 12.015], [8.626, 5.834, 8.859], [3.961, 1.047, 12.812], [6.065, 0.987, 20.123], [2.223, 1.968, 23.835], [3.684, 0.001, 17.736], [5.489, 0.95, 18.014], [7.201, 10.214, 18.083], [7.473, 8.366, 23.408], [2.221, 5.78, 22.313], [0.472, 8.367, 23.411], [0.473, 3.115, 23.41], [7.473, 6.893, 22.02], [9.505, 8.371, 19.293], [0.472, 9.617, 21.826], [0.348, 5.907, 18.32], [0.473, 1.644, 22.02], [5.724, 7.221, 23.834], [0.473, 4.367, 21.828], [9.244, 6.033, 15.288], [9.22, 9.66, 23.781], [4.389, 6.242, 18.92], [7.076, 2.432, 18.118], [2.048, 0.481, 20.137], [9.221, 1.968, 23.834], [9.195, 0.201, 20.15], [3.973, 8.366, 23.411], [7.471, 1.643, 22.02], [7.091, 3.069, 15.883], [5.722, 5.779, 22.312], [5.827, 4.335, 19.885], [0.513, 2.856, 17.916], [2.088, 3.102, 19.896], [2.457, 3.264, 14.756], [2.222, 7.219, 23.836], [9.234, 5.577, 20.208], [5.721, 0.53, 22.31], [9.222, 7.219, 23.836], [2.985, 9.576, 14.88], [2.165, 5.582, 20.19], [3.97, 4.365, 21.829], [2.447, 6.582, 18.339], [7.472, 9.616, 21.824], [2.222, 1.645, 18.441], [3.97, 9.616, 21.827], [5.556, 1.644, 16.049], [2.22, 9.661, 23.784], [2.222, 0.53, 22.311], [0.473, 6.894, 22.021], [9.222, 0.531, 22.309], [5.722, 1.97, 23.835], [5.722, 4.411, 23.786], [7.221, 7.362, 19.223], [8.294, 4.468, 14.852], [7.472, 3.115, 23.411], [3.972, 1.643, 22.021], [2.801, 4.726, 17.592], [3.972, 6.892, 22.024], [7.47, 4.366, 21.827], [2.219, 4.41, 23.787], [7.127, 2.884, 20.115], [9.222, 5.78, 22.311], [7.676, 9.271, 19.7], [0.541, 0.11, 18.019], [8.879, 2.143, 16.125], [2.035, 9.492, 16.845], [3.815, 4.249, 19.515], [9.222, 4.409, 23.784], [1.778, 8.469, 18.714], [0.59, 9.64, 19.772], [5.723, 9.661, 23.784], [0.394, 4.2, 19.615], [6.115, 6.307, 17.788], [3.972, 3.115, 23.412], [10.393, 3.419, 12.568], [2.639, 5.323, 15.318], [1.903, 1.152, 16.285], [8.922, 6.497, 13.282], [9.431, 0.41, 13.438], [4.594, 5.588, 14.169], [6.74, 7.725, 14.175], [0.417, 5.089, 15.483], [3.617, 1.46, 14.868], [2.877, 7.446, 16.585], [7.719, 0.99, 12.952], [7.225, 2.496, 13.723], [4.138, 2.444, 18.541], [9.183, 1.464, 18.13], [8.557, 4.382, 12.208], [4.635, 7.857, 14.774], [6.625, 5.709, 12.425], [9.177, 6.649, 18.769], [9.123, 3.007, 19.785], [5.566, 7.679, 16.649], [0.444, 2.818, 15.527]]}, "structure_after_r2SCAN": {"cell_angstrom": [10.5, 10.5, 29.0], "elements": "O O O O O Si O Si O O O O Si O Si O Si O Si O O O O Si O Si Si Si O Si O O O Si O Si Si O Si Si O O Si O O Si O Si O O O O O O O Si Si O O O O Si O O O O O O Si O O Si O O O O Hf O Hf Hf Hf Hf O O O O O O O Hf O O O O O O Hf O Hf Hf O O O O O O Hf O O O O Hf O Hf O O O Hf O Hf O O O O Hf O O O O O Hf Hf Hf O O Hf Hf O O Hf O Hf Hf Hf O Tb O O O O O O Tb O Ti O O Tb Tb Tb O Ti O O Tb", "tags": "111010001010100110011111111010010001111111010010001100111010000001000010112111222221212221211121221211112122112121212222221122122212111112112112111111111111111111111", "positions_angstrom": [[3.882, 2.151, 9.865], [2.758, 7.831, 9.951], [5.361, 8.081, 9.916], [7.817, 4.798, 7.93], [1.07, 1.074, 11.952], [1.522, 1.25, 6.179], [5.402, 3.393, 7.673], [4.64, 0.647, 6.31], [8.37, 6.34, 16.813], [2.52, 8.545, 5.359], [3.988, 4.626, 9.71], [1.077, 5.396, 6.66], [4.291, 0.689, 9.332], [9.558, 6.74, 7.891], [8.636, 4.002, 6.773], [9.273, 0.98, 8.772], [4.102, 7.776, 10.869], [3.071, 0.876, 6.065], [10.462, 2.067, 8.532], [6.194, 4.641, 16.454], [4.216, 8.876, 12.105], [7.468, 6.904, 9.231], [2.31, 3.458, 11.503], [0.928, 2.627, 11.497], [7.956, 1.18, 11.054], [1.677, 8.453, 13.947], [4.848, 10.414, 12.046], [1.106, 8.886, 6.076], [7.456, 8.173, 11.535], [4.436, 5.568, 5.678], [0.708, 10.421, 5.616], [9.849, 9.898, 10.783], [4.964, 9.688, 5.676], [10.241, 6.297, 6.471], [1.336, 2.779, 5.573], [7.503, 7.124, 12.745], [5.091, 5.341, 12.505], [2.422, 7.074, 13.685], [3.755, 3.443, 10.809], [8.647, 0.137, 9.968], [4.233, 6.374, 11.621], [9.106, 5.118, 10.215], [2.011, 4.146, 6.206], [0.945, 9.081, 12.66], [1.316, 8.785, 7.703], [4.153, 4.334, 8.157], [6.179, 10.368, 13.004], [5.995, 3.208, 6.148], [0.04, 7.7, 5.693], [4.352, 5.691, 7.298], [0.386, 2.676, 9.962], [0.624, 8.47, 15.22], [7.597, 3.036, 6.043], [9.241, 5.176, 5.804], [2.97, 10.26, 9.213], [0.053, 10.322, 12.178], [6.971, 8.193, 9.978], [9.753, 3.099, 7.514], [7.596, 9.563, 9.385], [5.626, 4.54, 5.284], [3.855, 8.33, 7.598], [4.02, 8.399, 5.968], [4.667, 7.1, 5.232], [5.421, 1.825, 5.544], [1.115, 1.322, 7.724], [5.28, 0.164, 10.502], [2.792, 3.655, 7.559], [5.012, 0.698, 7.894], [2.661, 8.774, 8.62], [3.067, 4.83, 5.164], [4.859, 3.824, 11.959], [8.626, 5.834, 8.859], [3.853, 1.008, 12.587], [6.108, 0.828, 19.744], [2.213, 1.883, 23.481], [3.671, -0.005, 17.22], [5.502, 0.91, 17.619], [7.23, 10.198, 17.653], [7.462, 8.281, 23.054], [2.211, 5.695, 21.959], [0.462, 8.282, 23.057], [0.462, 3.031, 23.056], [7.463, 6.808, 21.666], [9.483, 8.385, 18.904], [0.462, 9.533, 21.472], [0.36, 5.918, 17.991], [0.463, 1.56, 21.667], [5.713, 7.136, 23.48], [0.463, 4.282, 21.474], [9.315, 6.118, 15.023], [9.21, 9.575, 23.428], [4.399, 6.197, 18.652], [7.062, 2.4, 17.777], [2.039, 0.436, 19.766], [9.211, 1.883, 23.48], [9.18, 0.176, 19.808], [3.963, 8.281, 23.058], [7.461, 1.558, 21.666], [7.095, 3.108, 15.582], [5.711, 5.694, 21.958], [5.827, 4.242, 19.558], [0.493, 2.84, 17.58], [2.079, 3.047, 19.544], [2.506, 3.216, 14.488], [2.212, 7.134, 23.483], [9.224, 5.516, 19.854], [5.711, 0.445, 21.956], [9.212, 7.134, 23.482], [2.883, 9.487, 14.566], [2.152, 5.516, 19.855], [3.96, 4.281, 21.475], [2.481, 6.566, 18.049], [7.462, 9.532, 21.47], [2.183, 1.623, 18.072], [3.96, 9.531, 21.473], [5.597, 1.654, 15.706], [2.21, 9.576, 23.431], [2.211, 0.446, 21.957], [0.462, 6.809, 21.667], [9.212, 0.446, 21.955], [5.712, 1.885, 23.481], [5.711, 4.326, 23.433], [7.22, 7.374, 18.945], [8.345, 4.532, 14.591], [7.462, 3.03, 23.057], [3.962, 1.559, 21.668], [2.812, 4.687, 17.313], [3.962, 6.807, 21.67], [7.46, 4.282, 21.473], [2.209, 4.326, 23.433], [7.146, 2.804, 19.769], [9.212, 5.695, 21.958], [7.638, 9.308, 19.322], [0.52, 0.05, 17.677], [8.848, 2.136, 15.756], [1.966, 9.436, 16.509], [3.817, 4.183, 19.175], [9.211, 4.324, 23.43], [1.789, 8.44, 18.4], [0.573, 9.601, 19.43], [5.712, 9.576, 23.43], [0.393, 4.164, 19.243], [6.133, 6.316, 17.532], [3.962, 3.03, 23.058], [10.431, 3.264, 12.614], [2.68, 5.268, 15.071], [1.749, 1.09, 15.906], [9.003, 6.518, 13.012], [9.393, 0.272, 13.248], [4.706, 5.586, 14.038], [6.859, 7.65, 14.075], [0.442, 5.091, 15.153], [3.583, 1.377, 14.674], [2.913, 7.413, 16.292], [7.685, 0.919, 12.832], [7.294, 2.553, 13.414], [4.128, 2.365, 18.196], [9.195, 1.429, 17.743], [8.561, 4.302, 12.154], [4.678, 7.86, 14.556], [6.688, 5.71, 12.25], [9.185, 6.648, 18.452], [9.117, 2.963, 19.44], [5.565, 7.738, 16.475], [0.383, 2.826, 15.005]]}, "notes_on_the_results": {"known_limit": "Where our DFT code holds a lanthanide's 4f shell in the core, it uses pslibrary's PAW files with an added f projector. That projector was set by agreement with VASP, so a repeat in VASP isn't wholly independent. "}, "run_times": ["melt and quench of 2 cells with the learned potential PET-MAD, 64 runs (165 atoms): 2,053 to 5,616 s each on 4 vCPUs (AMD EPYC, Intel Xeon).", "r²SCAN relaxation in our DFT code, 128 runs (165 atoms): 130 to 933 s each on 16 vCPUs (AMD EPYC, Intel Xeon).", "HSE06 single point in our DFT code, 4 runs (165 atoms): 661 to 766 s each on 16 vCPUs (AMD EPYC)."]}